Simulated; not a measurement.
{"formula": "Sm3TaO7", "space_group": "C222_1", "property": "large polarons", "method": {"name": "r²SCAN, by Fröhlich's model and Feynman's solution of it, from the band masses, the Born charges and the vibrations at Γ", "program": "our DFT code", "known_error": "In our tests on six simple semiconductors and halides, the electrons' coupling lay within 20% of the value that follows from measurements in five (listed by Devreese, arXiv:cond-mat/0004497) and was half of it in CuCl (whose measured phonon we took from memory), and holes, edges of d or f bands and compounds of Pb, Bi or Po weren't tested; none of those tests used our PAW files with 4f in the core."}, "notes": ["Spin–orbit coupling is left out. Where an edge is made of the levels of Ta, other than s levels, it can change that carrier's mass severalfold, and the other values change with the mass.", "With 4f held in the core, the band edges are those of the other electrons, and the real crystal may have a 4f level between them.", "Masses are in electron masses, at the polar phonons' energy from each band edge, and α is the Fröhlich coupling. The model leaves out short-range forces, which can trap a carrier whatever its α.", "Here k is in the reciprocal vectors of the cell that is given.", "The remaining notes are on the crystal's structure and ground state.", "Sm is calculated as trivalent, with its 4f electrons held in the core, so their moment and levels are left out. Its PAW file is pslibrary's, regenerated with an added f projector that was set by agreement with VASP.", "Sm's empty 4f level may really lie below the conduction band, and narrow the gap.", "The gap in r²SCAN is usually too narrow, unless a real 4f level lies inside it.", "With spin–orbit coupling a gap in r²SCAN is usually too narrow, so it needn't be nearer the real one than the gap without.", "The ground state's values with spin–orbit coupling are our DFT code's without it, plus the changes that VASP finds in r²SCAN, since our DFT code can't add it with our PAW files that hold 4f electrons in the core."], "caution": "The crystal's structure or ground state is in some doubt; see the notes after the results.", "values": {"electron_frohlich_coupling": 3.25, "electron_polaron_binding_meV": 237, "electron_polaron_mass_m_e": null, "hole_frohlich_coupling": 3.99, "hole_polaron_binding_meV": 295, "hole_polaron_mass_m_e": 5.9, "mean_longitudinal_polar_phonon_meV": 70}, "structure": {"cell": {"a": 7.666, "b": 10.71, "c": 7.57}, "sites": [["Sm", "4a", 0.0338, 0, 0], ["Sm", "8c", 0.2325, 0.2687, 0.7588], ["Ta", "4a", 0.5016, 0, 0], ["O", "4b", 0, 0.1294, 0.25], ["O", "4b", 0, 0.5619, 0.25], ["O", "4b", 0, 0.8624, 0.25], ["O", "8c", 0.1758, 0.3733, 0.0412], ["O", "8c", 0.2013, 0.3787, 0.477]], "relaxed_in": "r²SCAN", "starting_structure": "a measured one from the Crystallography Open Database"}, "ground_state": {"method": "r²SCAN", "program": "our DFT code", "energy_above_hull_meV_per_atom": 0, "magnetic_order_without_4f_moments": "none"}, "notes_on_the_results": {"notes": ["ε∞ is 4.31 and ε₀ is 23.2, and 1/ε∞ − 1/ε₀, as a mean over directions, is 0.189. The longitudinal polar modes that screen most lie between 52 and 88 meV.", "Electrons, at Γ: the conductivity mass is 1.6, and α uses ⟨√m⟩² = 1.5. Summed over the polar modes, α is 3.25, and with a mean phonon of 70 meV the length √(ħ/2mω) is 6.1 Å. The polaron is bound by 237 meV, and its mass is 3.7. With the band's anisotropy, the coupling adds to the polaron's mass, to first order, as α = 3.89 would in a round band. By direction and band, the masses run from about 0.72 to 5.3 or more, so one mass stands for them only roughly. The band is no ellipsoid, and by a rough estimate its warping could change the polaron's mass by over a fifth. So the polaron's mass counts as no value.", "Holes, at the zone-boundary point k = (0, 1, 0): the conductivity mass is 2.1, and α uses ⟨√m⟩² = 2.2. Summed over the polar modes, α is 3.99, and with a mean phonon of 70 meV the length √(ħ/2mω) is 5.0 Å. The polaron is bound by 295 meV, and its mass is 5.9. With the band's anisotropy, the coupling adds to the polaron's mass, to first order, as α = 4.56 would in a round band. By direction and band, the masses run from about 1.1 to 4.0 or more, so one mass stands for them only roughly. So heavy a carrier, with so short a length, may really be a small polaron, which this model doesn't describe.", "Each band within 0.12 eV of an edge is calculated out to 0.4 Å⁻¹ from it, and interpolated smoothly between the calculated directions. The conductivity mass is from the carriers' mean squared speed in those bands, by Boltzmann's weights. Their kT is set to two fifths of the phonons' energy, so that a parabolic band's current would be carried at that energy.", "For the coupling and the range of masses, a band is taken as a parabola in each direction, which understates α and the polaron's mass where it flattens further out. Where it doesn't reach the phonons' energy, the parabola is fitted where it comes nearest to that, and is rough. In the coupling, a split-off band counts by its Boltzmann factor at 300 K, or is left out if it's over 0.04 eV away and flat in some direction. A polaron's mass is the conductivity mass times the factor that Feynman's whole solution gives for the ellipsoid that best fits its band.", "The remaining notes are on the crystal's structure and ground state.", "The ground state's band edges weren't searched for again with spin–orbit coupling, so its gap with that may be too wide."]}, "run_times": {"this_property": ["Our DFT code, r²SCAN DFPT Γ-point phonons, permittivity and Born charges with their ground state (22 atoms, 36 k-points, 144-point k-mesh for the field's response in a reduced basis): 12 min on 16 vCPUs (AMD EPYC).", "Our DFT code, r²SCAN single point with band energies, 2 runs (22 atoms, 36 k-points, bands at 56 k-points): 15 to 18 s each on 16 vCPUs (AMD EPYC).", "Our DFT code, r²SCAN single point with band energies, 3 runs (22 atoms, 36 k-points): from 13 s (bands at 10 k-points) to 19 s (bands at 5 k-points) on 4 vCPUs (AMD EPYC), summing to 47 s.", "Our DFT code, r²SCAN single point with band energies (22 atoms, 36 k-points, bands at 169 k-points): 33 s on 16 vCPUs (Intel Xeon).", "Together these used 3.5 vCPU-hours."]}}